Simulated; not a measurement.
{"formula": "MnFe3Cr2(PO4)6", "space_group": "P1", "property": "effective masses", "method": {"name": "r²SCAN+U without spin–orbit coupling or phonons, as the bare bands' conductivity masses, averaged over each edge's carriers at 300 K", "program": "The DFT code and BoltzTraP2 26.3.1"}, "notes": ["A carrier's mass is the harmonic mean over directions.", "The distance to the next band is the least at one k-point, among the states within 0.1 eV of the edge.", "A density-of-states mass is that of one band with both spins which would hold as many carriers.", "The moments are held in their order, which a real crystal may have lost at 300 K. Another order, even of nearly the same energy, can halve or double a heavy mass.", "Values are capped at 50 mₑ. A heavier mass is only rough, and the interpolation's noise can make it far too light.", "These masses can depend strongly on the U, and with the same U two codes differed by a quarter in one of our tests. Real carriers in such a crystal may hop as small polarons, which are left out.", "Coordinates of k are in the reciprocal axes of the conventional cell.", "The remaining notes are on the crystal's structure and ground state.", "In our tests on oxides, the gap in r²SCAN with a U missed measured ones by 0.5 eV on average, and was about as often too wide as too narrow.", "r²SCAN+U can choose the wrong magnetic order, or give one to a crystal that really has none.", "With a U, an order of the d orbitals can distort a crystal far more than it really does."], "caution": "Some of these results are doubtful; see the notes after them.", "structure": {"cell": {"a": 8.241, "b": 8.297, "c": 8.349, "alpha": 61.59, "beta": 62.23, "gamma": 62.16}, "sites": [["Mn", "1a", 0, 0, 0], ["Fe", "1a", 0.2123, 0.2071, 0.2088], ["Fe", "1a", 0.5083, 0.4991, 0.5001], ["Fe", "1a", 0.7114, 0.7095, 0.7081], ["Cr", "1a", 0.3592, 0.3538, 0.3559], ["Cr", "1a", 0.8604, 0.8525, 0.8529], ["P", "1a", 0.1102, 0.4013, 0.8066], ["P", "1a", 0.3096, 0.9014, 0.6015], ["P", "1a", 0.4048, 0.8066, 0.1037], ["P", "1a", 0.6105, 0.3057, 0.9069], ["P", "1a", 0.8063, 0.1038, 0.4069], ["P", "1a", 0.9111, 0.6051, 0.3055], ["O", "1a", 0.0369, 0.2424, 0.8523], ["O", "1a", 0.1049, 0.9116, 0.7484], ["O", "1a", 0.1154, 0.4514, 0.2893], ["O", "1a", 0.1875, 0.3591, 0.9592], ["O", "1a", 0.2471, 0.8513, 0.0293], ["O", "1a", 0.2607, 0.4179, 0.6021], ["O", "1a", 0.2973, 0.1074, 0.4489], ["O", "1a", 0.3622, 0.9613, 0.1773], ["O", "1a", 0.3627, 0.7476, 0.5218], ["O", "1a", 0.4188, 0.6015, 0.2581], ["O", "1a", 0.4572, 0.2888, 0.1094], ["O", "1a", 0.4615, 0.8574, 0.6826], ["O", "1a", 0.5394, 0.3489, 0.7493], ["O", "1a", 0.6014, 0.2601, 0.4246], ["O", "1a", 0.6093, 0.7928, 0.9509], ["O", "1a", 0.686, 0.4599, 0.8656], ["O", "1a", 0.7562, 0.5334, 0.3396], ["O", "1a", 0.7682, 0.1009, 0.9187], ["O", "1a", 0.7944, 0.9494, 0.6125], ["O", "1a", 0.8401, 0.0291, 0.2593], ["O", "1a", 0.866, 0.6728, 0.4645], ["O", "1a", 0.9261, 0.7642, 0.1009], ["O", "1a", 0.9541, 0.605, 0.7943], ["O", "1a", 0.9636, 0.1793, 0.361]], "relaxed_in": "r²SCAN+U (U = 1.7 eV on Mn, 2.5 eV on Fe and 1 eV on Cr)", "starting_structure": "a calculated one from the Materials Project"}, "values": {"electron_mass_mₑ": 10, "electron_masses_by_direction_mₑ": {"at 7° from [1−11]": 6.8, "at 10° from [11−1]": 7.2, "at 3° from [1−1−1]": "over 50"}, "electron_density_of_states_mass_mₑ": 6.7, "effective_density_of_conduction_states_at_300_K_per_cm3": 4.3e+20, "conduction_bottom_at": "zone-boundary point k = (0, 0.5, 0.5)", "distance_to_the_next_conduction_band_of_its_spin_eV": 0.52, "distance_to_the_conduction_bottom_of_the_other_spin_eV": 0.55, "hole_mass_mₑ": 16, "hole_masses_by_direction_mₑ": {"at 4° from [1−1−1]": 7.0, "at 14° from [11−1]": 33, "at 12° from [1−11]": "over 50"}, "hole_density_of_states_mass_mₑ": 6.5, "effective_density_of_valence_states_at_300_K_per_cm3": 4.2e+20, "valence_top_at": "zone-boundary point k = (0, 0.5, 0)", "distance_to_the_next_valence_band_of_its_spin_eV": 0.69, "distance_to_the_valence_top_of_the_other_spin_eV": 0.73}, "ground_state": {"method": "r²SCAN+U", "program": "dft", "energy_above_hull_meV_per_atom": 55, "magnetic_order": "ferrimagnetic"}, "notes_on_the_results": {"notes": ["Electrons, whose edge lies at the zone-boundary point k = (0, 0.5, 0.5): 6.81 mₑ at 7° from [1−11], 7.15 at 10° from [11−1] and 77 at 3° from [1−1−1], with a harmonic mean of 10.0. Their density-of-states mass, that of one band with both spins which would hold as many carriers as all their valleys do, is 6.68 mₑ. At the edge's own wavevector, the next band of its spin lies 0.60 eV higher. Among the states within 0.1 eV of the edge, that vertical distance falls to about 0.52 eV. The other spin's edge lies about 0.55 eV higher.", "Holes, whose edge lies at the zone-boundary point k = (0, 0.5, 0): 6.99 mₑ at 4° from [1−1−1], 32.6 at 14° from [11−1] and 98 at 12° from [1−11], with a harmonic mean of 16.3. Their density-of-states mass, that of one band with both spins which would hold as many carriers as all their valleys do, is 6.53 mₑ. At the edge's own wavevector, the next band of its spin lies 0.80 eV lower. Among the states within 0.1 eV of the edge, that vertical distance falls to about 0.69 eV. The other spin's edge lies about 0.73 eV lower.", "HSE06 puts the conduction bottom at Γ, so the electrons' masses may differ from these.", "The gap of these bands, 1.35 eV, is well under HSE06's, 2.95, but HSE06 can overstate the gaps of such compounds, so either may be the nearer.", "The remaining notes are on the crystal's structure and ground state.", "The crystal's relaxation began in space group R3 with 36 atoms in the primitive cell, and didn't keep that symmetry."], "on_the_method": {"known_error": "We have no test on magnets or on bands as narrow as its electrons' and holes', whose masses depend strongly on the functional and the U, and whose real carriers often hop as small polarons."}}, "run_times": {"this_property": ["r²SCAN+U single point with band energies, 5 runs (36 atoms, 120 k-points, spin-polarised): from 2.2 min (bands at 1 k-point) to 5.7 min (bands at 320 k-points) on 16 vCPUs, summing to 19 min.", "BoltzTraP2, band interpolation and Boltzmann transport (36 atoms, 2 bands, 321 irreducible k-points): 2 s on 4 vCPUs (AMD EPYC).", "Together these used 5.2 vCPU-hours."]}}